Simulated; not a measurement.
{"formula": "GaAlP2", "space_group": "P-4m2", "property": "point defect", "of": {"defect": "C on P's site"}, "method": {"name": "HSE06 supercell at one k-point, with the atoms held where r²SCAN left them after a search in PBEsol, and corrected for its size", "program": "VASP 6.6.1, with our DFT code for the band gap and the permittivities, and pydefect 0.10.1 for the correction", "known_error": "Only two deep acceptors' levels were checked, which were 0.06 and 0.13 eV deeper than measured."}, "notes": ["Charges from +1 to −1 were calculated, in a supercell of 48 atoms whose images lie 10.2 Å apart. There, at one mean-value k-point, away from Γ, VASP relaxed eight defect structures with PBEsol, and then, with r²SCAN, the best at each charge that the defect held. A relaxation stops, often at its first step in the second functional, once it is predicted to gain under 4 meV more in the first or 8 meV in the second, and that gain is counted. One that runs out of steps may have up to 50 meV left. The size correction (after Kumagai and Oba) uses a static permittivity of 10.4 to 10.5 by axis.", "Only the nearest neighbours are listed, so longer bonds may be left out.", "A shallow level's depth isn't the hybrid's own, since the model takes its mass and permittivity from the study in r²SCAN.", "The remaining notes are on the crystal's structure and ground state.", "The gap in r²SCAN is typically 20 to 30% too narrow, by our tests."], "caution": "Some of these results are doubtful; see the notes after them.", "values": {"host_band_gap_eV": 2.29, "stable_charges": [0, -1], "transition_levels": [{"charges": "0/-1", "above_valence_band_eV": 0.06, "below_conduction_band_eV": 2.23, "kind": "shallow acceptor"}]}, "structure": {"cell": {"a": 3.867, "c": 5.464}, "sites": [["Ga", "1a", 0, 0, 0], ["Al", "1c", 0.5, 0.5, 0.5], ["P", "2g", 0, 0.5, 0.2501]], "relaxed_in": "r²SCAN", "starting_structure": "a calculated one from the Materials Project"}, "ground_state": {"method": "r²SCAN", "program": "our DFT code", "energy_above_hull_meV_per_atom": 4, "magnetic_order": "none"}, "notes_on_the_results": {"notes": ["VASP then ran HSE06 on two of the defect's structures and on the perfect cell, with the atoms held. Those are the states that were stable in r²SCAN or might become so, and the hybrid hasn't tested any other charge. The valence-band top is the perfect cell's highest level, moved by r²SCAN's step from its k-point to the true top, and the gap of 2.3 eV is HSE06's by our DFT code.", "As the Fermi level rises through the gap, the defect's charge goes from 0 to −1. (0/−1) is shallow: no deeper state of its hole was found, and a hydrogen-like model with a calculated band mass of 0.48 free-electron masses binds it by roughly 0.06 eV. No positive state was found to be stable in the gap.", "Counting from the valence-band top, the study from r²SCAN's energies, in the same gap, has (0/−1) shallow, about 0.06 eV from the valence-band top by a hydrogen-like model.", "At a charge of −1, it has 2 Al at 2.01 Å and 2 Ga at 2.05 Å, where P had 2 Ga at 2.37 Å and 2 Al at 2.37 Å.", "In HSE06 some of the charge is in a band at a charge of 0, so that state is left out.", "These further numbers aren't settled. A state at a charge of 0 isn't counted, since some of the charge is in a band. If it is counted, then by HSE06's own states, at 0 and −1, (0/−1) lies 0.26 eV above the valence-band top. The energy of so spread a hole depends on the cell. At its one k-point, the perfect crystal's highest filled level lies 0.12 eV below the valence-band top, and the hole gains up to 0.13 eV by exchange with itself.", "Another form of this crystal is 1 meV per atom lower, so this one may be unstable to a distortion that this supercell can't hold."]}, "run_times": {"this_property": ["Our DFT code, r²SCAN single point (4 atoms, 108 k-points): 3 s on 4 vCPUs (AMD EPYC 9R45).", "Our DFT code, HSE06 single point with band energies (4 atoms, 108 k-points, bands at 1 k-point): 12 s on 16 vCPUs (Intel Xeon).", "Our DFT code, r²SCAN single point with band energies (4 atoms, 216 k-points, bands at 4 k-points): 5 s on 4 vCPUs (Intel Xeon 6975P-C).", "Our DFT code, r²SCAN DFPT Γ-point phonons, permittivity and Born charges with their ground state (4 atoms, 245 k-points, 700-point k-mesh for the density and further k-points of its own for the field's response): 22 s on 4 vCPUs (Intel Xeon 6975P-C).", "pydefect, finite-size charge corrections, 8 runs: 2 to 3 s each on 4 vCPUs, summing to 20 s.", "Its runs, timed or not, include those on the perfect crystal, and the semilocal search for the defect's structures."]}}